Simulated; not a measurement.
{"material": "amorphous SiO₂/largely crystalline HfO₂ with an oxide layer of 75% Y and 25% Li", "family": "dipole layers between amorphous silica and largely crystalline hafnia", "design": {"dopant": "Li", "codopant": "Y", "share": 75}, "added_cations_1e14_per_cm2": {"Li": 1.81, "Y": 5.44}, "method": "Learned potentials made this structure. NEP89 quenched the two films, and PET-MAD relaxed them, and then, with every mass set to 25 u, melted the middle of the stack at 5000 K, held it at 3200 K for 4.5 ps, cooled it to 1400 K in 9 ps and then to 100 K, and relaxed it. r²SCAN at 500 eV (PAW, Γ point, dipole correction) then relaxed it for up to 12 steps, towards 0.12 eV/Å. Atoms tagged 0 stayed where the potentials put them, and those tagged 2 moved as one body. The undoped stacks' and crystalline oxides' values were calculated beforehand in the DFT code, with the same PAW files. A threshold shift is the vacuum step of a blank, which is the same stack with a layer of HfO₂, less this stack's.", "check_against_measurements": "This method missed its check: for six elements, differences between mean shifts were 0.32 V off, where 0.25 was allowed and predicting no change gives 0.44. That supports a large change's direction, and not its size. The other quantities are unchecked. No measured shift was compared for Li. Measured with Y alone, in other stacks: −0.14 V for 0.1 nm of its oxide, and −0.22 V for 0.7 nm (Zheng et al., IEEE Transactions on Electron Devices, 2022).", "limits": "There is no silicon channel, gate metal or fixed charge, and the layer was put at the interface by hand. The potentials have no explicit long-range electrostatics. PET-MAD's energies favour large dipoles more than r²SCAN's do, so it probably exaggerates differences between layers. The slab's free faces can set its gap. The melt's height is fixed by an assumed volume for each oxide, which the added thickness mostly repeats.", "note": "This is one small glass. Its step scatters from glass to glass by 0.6 to 1.2 V, depending on the layer, so only the mean of many is a prediction. A state's shares are as the DFT code divides it among the atoms, and another division would give other shares.", "zero_of_the_shifts": "The blank only adds HfO₂ to HfO₂, which should shift nothing, yet its vacuum step lies 0.26 ± 0.05 V from that of the stack with no layer, for an unknown cause. So the zero of these shifts is unsure by about that much, and those from the blank were mostly more negative than the measured ones.", "threshold_shift_of_all_cells_V": {"mean": -0.529, "standard_error": 0.073, "cells": 128, "mean_from_the_stack_with_no_layer": -0.265}, "r2SCAN": {"vacuum_step_hafnia_less_silica_eV": -0.375, "slab_gap_eV": 4.531, "highest_filled_state_shares": {"Si": 0.0, "O": 0.96, "Hf": 0.04, "Li": 0.0, "Y": 0.0}, "lowest_empty_state_shares": {"Si": 0.14, "O": 0.64, "Hf": 0.12, "Li": 0.02, "Y": 0.08}, "threshold_shift_V": -1.044, "largest_force_left_eV_per_angstrom": 0.107, "dopants": {"Li": {"effective_coordination_number": 2.89, "oxygen_bond_angstrom": 1.943, "share_of_its_oxygens_on_Si": 0.86, "share_of_its_oxygens_on_Hf": 0.29}, "Y": {"effective_coordination_number": 4.91, "oxygen_bond_angstrom": 2.256, "share_of_its_oxygens_on_Si": 0.7, "share_of_its_oxygens_on_Hf": 0.43}}, "Si_O_Si_bridges": 36, "oxygens_on_one_Si": 24, "O_O_bonds": 0}, "structure_from_the_learned_potentials": {"cell_angstrom": [10.5, 10.5, 29.0], "elements": "Si O O Si Si Si Si O O Si Si O Si O O O O O O Si O O Si O O O O Si O Si O Si O O O O O O Si O O O Si O Si O Si Si O Si O Si Si O O Si O O O O O O O Si O Si O O O O O O O O O Hf Hf Hf O O O Hf O Hf O Hf O Hf Hf Hf O O O Hf O O Hf Hf O O Hf Hf O O O Hf O O Hf O O Hf O O O O O Hf Hf O O Hf O O Hf O O Hf Hf O O O O O O O O O O O Hf O O O O Li Y Li O O O O Y Y O Y Y O O O Y O", "tags": "000110000011010101110110011001011111011101001111100011011110010010101010121212222212222122112112112121211122111211212122112212222111211211211122111111111111111111", "positions_angstrom": [[0.76, 0.581, 5.996], [4.452, 4.374, 8.162], [8.65, 3.185, 6.885], [6.697, 1.268, 18.068], [1.969, 7.792, 11.424], [4.683, 7.5, 6.695], [5.706, 1.906, 6.088], [0.191, 9.733, 6.702], [2.17, 0.05, 5.343], [8.631, 1.666, 6.296], [6.731, 7.032, 10.831], [1.118, 8.835, 16.19], [9.533, 9.768, 7.845], [6.965, 2.895, 18.134], [4.379, 6.017, 6.082], [2.593, 8.013, 12.921], [1.183, 1.844, 6.921], [9.74, 0.095, 11.962], [0.379, 8.005, 11.409], [9.839, 3.628, 10.502], [5.341, 3.475, 5.824], [5.12, 9.849, 9.478], [7.512, 4.65, 12.511], [3.704, 10.429, 7.598], [3.813, 7.754, 8.051], [2.443, 0.206, 14.782], [2.834, 8.686, 10.335], [9.352, 4.511, 7.489], [2.787, 3.875, 6.185], [2.185, 4.749, 11.497], [4.206, 8.718, 5.705], [3.251, 3.787, 16.656], [9.744, 9.991, 9.469], [6.576, 3.463, 13.103], [5.294, 0.476, 17.978], [8.658, 3.975, 11.546], [7.197, 1.58, 5.546], [7.855, 7.96, 11.521], [3.581, 3.41, 9.25], [3.74, 3.218, 15.244], [8.646, 0.603, 7.538], [0.417, 2.035, 13.592], [1.56, 3.396, 7.132], [2.054, 3.38, 8.678], [4.231, 8.431, 9.545], [0.763, 4.073, 11.119], [5.012, 7.111, 16.291], [9.89, 0.831, 13.409], [2.251, 6.258, 10.969], [7.62, 7.162, 7.844], [9.89, 1.242, 5.303], [4.726, 0.668, 8.628], [1.032, 10.266, 15.471], [10.433, 9.994, 14.238], [8.622, 8.436, 7.841], [9.119, 0.647, 10.534], [7.311, 6.738, 9.337], [4.062, 1.86, 9.534], [5.206, 7.571, 10.532], [9.582, 4.357, 9.085], [0.354, 4.46, 6.853], [8.396, 8.111, 15.102], [4.675, 0.869, 5.368], [4.265, 4.461, 6.537], [9.875, 2.036, 10.192], [3.661, 10.243, 5.973], [6.564, 5.621, 11.596], [8.454, 5.859, 7.26], [2.414, 4.584, 13.092], [5.608, 1.663, 7.705], [3.438, 3.991, 10.752], [6.298, 7.531, 6.957], [6.199, 9.967, 13.965], [6.59, 1.495, 23.695], [2.413, 7.46, 18.682], [5.151, 1.494, 22.169], [3.66, 3.323, 19.589], [10.407, 4.989, 22.165], [6.264, 10.243, 21.882], [9.034, 4.988, 23.633], [3.738, 6.749, 21.69], [10.402, 1.493, 22.166], [2.229, 10.135, 18.409], [5.149, 8.495, 22.175], [3.736, 10.247, 21.687], [7.737, 10.242, 23.267], [8.996, 3.234, 21.682], [3.911, 6.69, 19.57], [7.74, 6.741, 23.268], [7.74, 3.238, 23.265], [7.62, 1.056, 19.428], [3.75, 7.566, 15.368], [3.778, 8.499, 23.647], [0.791, 4.782, 18.035], [4.918, 4.937, 20.096], [8.99, 6.744, 21.683], [3.945, 10.491, 19.493], [8.825, 9.94, 19.666], [1.338, 8.494, 23.694], [10.104, 4.842, 19.859], [2.487, 6.744, 23.272], [8.65, 3.157, 19.595], [6.273, 3.242, 21.874], [10.406, 6.658, 17.922], [10.286, 8.378, 20.025], [7.229, 9.59, 15.579], [1.023, 3.241, 21.874], [6.595, 4.99, 23.695], [0.938, 1.313, 18.444], [8.441, 1.21, 14.053], [7.933, 6.358, 17.359], [2.489, 3.241, 23.268], [2.118, 2.956, 17.549], [10.095, 10.182, 18.182], [1.016, 6.743, 21.881], [4.657, 8.588, 20.014], [1.014, 10.244, 21.881], [8.792, 6.638, 19.298], [2.485, 10.245, 23.271], [9.03, 8.494, 23.638], [4.537, 3.795, 17.673], [6.508, 4.869, 17.521], [3.78, 1.494, 23.644], [3.745, 3.24, 21.686], [8.885, 5.957, 15.542], [6.265, 6.744, 21.884], [1.343, 4.991, 23.694], [10.401, 8.494, 22.167], [5.156, 4.991, 22.17], [5.017, 6.575, 17.861], [0.015, 6.707, 14.389], [7.763, 8.356, 19.316], [8.986, 10.244, 21.68], [2.438, 5.203, 16.538], [4.954, 1.66, 20.127], [6.59, 8.493, 23.697], [5.685, 5.761, 15.688], [0.506, 1.073, 16.297], [1.337, 1.497, 23.696], [10.146, 1.5, 20.071], [0.904, 8.51, 18.174], [9.978, 2.987, 18.046], [3.783, 4.992, 23.639], [9.03, 1.488, 23.64], [7.555, 0.82, 10.795], [5.678, 4.179, 14.655], [2.674, 2.235, 13.657], [9.406, 8.188, 10.24], [2.383, 4.898, 19.363], [7.687, 4.167, 15.973], [8.218, 5.593, 13.632], [10.311, 4.602, 16.079], [9.252, 2.615, 15.884], [3.988, 9.459, 13.926], [4.252, 0.978, 12.869], [9.445, 8.058, 13.115], [2.062, 6.295, 14.602], [7.598, 0.761, 16.765], [2.47, 1.655, 19.747], [5.845, 8.512, 16.337], [6.453, 1.292, 12.643], [7.607, 4.94, 19.394]]}, "structure_after_r2SCAN": {"cell_angstrom": [10.5, 10.5, 29.0], "elements": "Si O O Si Si Si Si O O Si Si O Si O O O O O O Si O O Si O O O O Si O Si O Si O O O O O O Si O O O Si O Si O Si Si O Si O Si Si O O Si O O O O O O O Si O Si O O O O O O O O O Hf Hf Hf O O O Hf O Hf O Hf O Hf Hf Hf O O O Hf O O Hf Hf O O Hf Hf O O O Hf O O Hf O O Hf O O O O O Hf Hf O O Hf O O Hf O O Hf Hf O O O O O O O O O O O Hf O O O O Li Y Li O O O O Y Y O Y Y O O O Y O", "tags": "000110000011010101110110011001011111011101001111100011011110010010101010121212222212222122112112112121211122111211212122112212222111211211211122111111111111111111", "positions_angstrom": [[0.76, 0.581, 5.996], [4.452, 4.374, 8.162], [8.65, 3.185, 6.885], [6.968, 1.167, 18.027], [2.06, 7.78, 11.409], [4.683, 7.5, 6.695], [5.706, 1.906, 6.088], [0.191, 9.733, 6.702], [2.17, 0.05, 5.343], [8.631, 1.666, 6.296], [6.772, 7.022, 10.829], [1.439, 8.705, 16.005], [9.533, 9.768, 7.845], [7.199, 2.789, 18.134], [4.379, 6.017, 6.082], [2.716, 7.984, 12.887], [1.183, 1.844, 6.921], [9.836, 0.038, 11.879], [0.467, 7.958, 11.401], [9.923, 3.639, 10.487], [5.341, 3.475, 5.824], [5.166, 9.839, 9.436], [7.617, 4.651, 12.498], [3.704, 10.429, 7.598], [3.813, 7.754, 8.051], [2.7, 0.114, 14.608], [2.881, 8.723, 10.326], [9.352, 4.511, 7.489], [2.787, 3.875, 6.185], [2.261, 4.774, 11.493], [4.206, 8.718, 5.705], [3.503, 3.648, 16.509], [9.826, 10.0, 9.433], [6.74, 3.434, 13.103], [5.6, 0.326, 17.847], [8.738, 3.959, 11.523], [7.197, 1.58, 5.546], [7.915, 7.946, 11.49], [3.584, 3.401, 9.242], [4.004, 3.083, 15.1], [8.646, 0.603, 7.538], [0.734, 1.902, 13.374], [1.56, 3.396, 7.132], [2.054, 3.38, 8.678], [4.27, 8.429, 9.541], [0.819, 4.162, 11.087], [5.304, 6.997, 16.195], [10.134, 0.753, 13.306], [2.389, 6.264, 10.918], [7.62, 7.162, 7.844], [9.89, 1.242, 5.303], [4.726, 0.668, 8.628], [1.3, 10.149, 15.302], [10.663, 9.895, 14.105], [8.622, 8.436, 7.841], [9.232, 0.668, 10.493], [7.287, 6.717, 9.319], [4.04, 1.845, 9.519], [5.245, 7.589, 10.558], [9.582, 4.357, 9.085], [0.354, 4.46, 6.853], [8.601, 8.057, 15.113], [4.675, 0.869, 5.368], [4.265, 4.461, 6.537], [10.019, 2.046, 10.18], [3.661, 10.243, 5.973], [6.63, 5.616, 11.61], [8.454, 5.859, 7.26], [2.51, 4.596, 13.074], [5.608, 1.663, 7.705], [3.477, 3.949, 10.754], [6.298, 7.531, 6.957], [6.449, 9.92, 13.987], [6.91, 1.335, 23.561], [2.715, 7.279, 18.432], [5.472, 1.334, 22.035], [3.982, 3.168, 19.457], [10.727, 4.829, 22.031], [6.584, 10.083, 21.748], [9.355, 4.828, 23.499], [4.058, 6.589, 21.556], [10.722, 1.334, 22.032], [2.518, 9.968, 18.284], [5.469, 8.335, 22.041], [4.056, 10.087, 21.553], [8.057, 10.082, 23.133], [9.316, 3.074, 21.548], [4.147, 6.522, 19.441], [8.06, 6.582, 23.134], [8.06, 3.079, 23.131], [7.93, 0.914, 19.345], [4.077, 7.462, 15.231], [4.098, 8.339, 23.513], [1.065, 4.637, 17.909], [5.246, 4.784, 19.932], [9.31, 6.584, 21.549], [4.239, 10.323, 19.356], [9.165, 9.809, 19.537], [1.658, 8.334, 23.56], [10.43, 4.704, 19.742], [2.807, 6.584, 23.138], [8.947, 3.019, 19.496], [6.593, 3.082, 21.74], [10.682, 6.522, 17.778], [10.621, 8.236, 19.883], [7.435, 9.516, 15.616], [1.343, 3.082, 21.74], [6.916, 4.83, 23.561], [1.241, 1.159, 18.297], [8.732, 1.208, 14.0], [8.182, 6.25, 17.327], [2.809, 3.082, 23.134], [2.364, 2.822, 17.388], [10.392, 10.025, 18.014], [1.336, 6.584, 21.747], [4.911, 8.419, 19.873], [1.334, 10.085, 21.747], [9.108, 6.516, 19.212], [2.805, 10.085, 23.137], [9.35, 8.334, 23.504], [4.799, 3.645, 17.516], [6.751, 4.761, 17.513], [4.1, 1.334, 23.51], [4.065, 3.08, 21.552], [9.087, 5.848, 15.519], [6.585, 6.585, 21.75], [1.663, 4.831, 23.56], [10.721, 8.334, 22.033], [5.476, 4.831, 22.036], [5.259, 6.396, 17.746], [0.178, 6.624, 14.37], [8.078, 8.233, 19.248], [9.306, 10.084, 21.546], [2.7, 5.068, 16.4], [5.271, 1.499, 19.985], [6.91, 8.333, 23.563], [6.05, 5.692, 15.597], [0.785, 0.938, 16.159], [1.658, 1.337, 23.562], [10.472, 1.32, 19.938], [1.201, 8.358, 18.002], [10.265, 2.835, 17.95], [4.104, 4.833, 23.505], [9.35, 1.329, 23.506], [7.67, 0.857, 10.723], [5.963, 4.043, 14.709], [2.944, 2.16, 13.481], [9.486, 8.246, 10.282], [2.695, 4.74, 19.234], [7.912, 4.035, 15.94], [8.379, 5.608, 13.57], [10.523, 4.479, 16.004], [9.479, 2.498, 15.825], [4.248, 9.367, 13.793], [4.53, 0.88, 12.746], [9.533, 7.908, 13.108], [2.25, 6.306, 14.578], [7.898, 0.727, 16.71], [2.791, 1.504, 19.576], [6.098, 8.405, 16.381], [6.695, 1.252, 12.649], [7.938, 4.812, 19.33]]}, "run_times": ["melt and quench of 2 cells with the learned potential PET-MAD, 64 runs (162 atoms): 1,920 to 5,790 s each on 4 vCPUs (AMD EPYC, Intel Xeon).", "r²SCAN relaxation, 128 runs (162 atoms): 92 to 1,271 s each on 16 vCPUs (AMD EPYC, Intel Xeon).", "HSE06 single point, 4 runs (162 atoms): 438 to 804 s each on 16 vCPUs (AMD EPYC, Intel Xeon)."]}